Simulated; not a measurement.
{"material": "amorphous Ge₁₄Se₈₆", "family": "selector and phase-change alloys", "design": {"base": "Se", "second": "Ge", "second_percent": 14, "third": null, "third_percent": 0, "fourth": null, "fourth_percent": 0}, "nominal_atomic_percent": {"Ge": 14.0, "Se": 86.0}, "method": "One cell of this glass, which learned potentials quenched from the melt and DFT then relaxed. One cell's values scatter about the glass's. The melts were cooled under a load, which was chosen to bring six trial glasses near their measured densities. So fast a quench leaves more disorder than a real glass has, and the composition may really crystallise or unmix. VASP then calculated the cells in r²SCAN+rVV10 at one k-point, without spin. A cell counts as relaxed if no force is over 0.15 eV/Å. A learned potential proposes how the ions follow a strain or a field, and directions in which it slides are pinned. That can leave one cell's modulus a fifth too high. The moduli are Voigt's averages, an upper bound. Neighbours are counted within 0.4 Å of the sum of their covalent radii but not across four-membered rings, and their means are over the atoms. The mean bond length averages each kind of bond's median. The formation energy is from the elements' crystals and molecules, whose runs had their own cutoff and k-meshes, with no correction. The electrons' responses are plain r²SCAN's. The spectrum is of independent electrons on a finer mesh, with the empty bands raised by HSE06's shift. Tauc's line is fitted where α is 100,000 to 400,000 per cm. The index is at 1550 nm, from that spectrum alone. The index leaves out the defects' absorption, below the Tauc gap or under 0.25 eV in r²SCAN. A nearly gapless cell's index can be a fifth from the others'.", "check_against_measurements": {"summary": "Against measurements on chalcogenide films and glasses, this method's mean error, and its root-mean-square error in a change, were: density 3% low and 4% (32 cases, and 1 with no value); Young's modulus 14% low and 20% (32 cases); index 7% high and 11% (18 cases); dielectric constant κ 4% high and 24% (8 cases, and 2 with no value); Tauc gap 22% low and 29% (27 cases). Over amorphous materials of all sorts, they were 1% high and 2% for 50 bond lengths, and 1% high and 13% for 53 coordination numbers. Between like materials the Tauc gap did no better than predicting no change. There were too few cases to judge dielectric constant κ. No formation energy or thermal conductivity was compared.", "properties": {"density": {"bar": "met", "least_change_taken_as_resolved": "10%"}, "Young's modulus": {"bar": "missed, with an error in a change of 20%, against a bar of 13% and 44% for predicting no change", "least_change_taken_as_resolved": "22%"}, "refractive index": {"bar": "missed, with an error in a change of 11%, against a bar of 3.5% and 22% for predicting no change", "least_change_taken_as_resolved": "13%"}, "mean bond length": {"bar": "missed, with an error in a change of 2.7% among films, against a bar of 2% and 22% for predicting no change", "least_change_taken_as_resolved": "4%"}, "mean coordination number": {"bar": "missed, with an error in a change of 13% (15% among films), against a bar of 10% and 69% for predicting no change", "least_change_taken_as_resolved": "17%"}}, "failed": {"Tauc gap, between like materials": "an error in a change of 29%, against a bar of 9% and 24% for predicting no change"}}, "atoms_in_the_cell": {"Ge": 14, "Se": 86}, "density_g_per_cm3": 4.171, "youngs_modulus_gpa": 14.768, "mean_coordination": 2.26, "mean_bond_length_angstrom": 2.368, "formation_energy_ev_per_atom": -0.038, "bulk_modulus_gpa": 11.226, "shear_modulus_gpa": 5.766, "failures": [], "structure_from_the_learned_potential": {"cubic_cell_side_angstrom": 14.613, "positions_angstrom": {"Ge": [[1.802, 12.271, 4.972], [5.395, 13.217, 5.025], [6.371, 0.745, 10.657], [6.756, 10.272, 6.652], [13.641, 12.328, 6.375], [4.685, 10.5, 13.763], [6.863, 6.923, 7.999], [6.202, 3.643, 11.558], [3.991, 12.744, 1.812], [14.439, 7.255, 0.912], [3.892, 5.158, 9.044], [13.408, 10.181, 1.116], [10.02, 0.712, 0.452], [11.851, 12.867, 0.911]], "Se": [[0.669, 4.628, 13.564], [10.989, 14.459, 2.454], [3.714, 12.802, 10.522], [14.177, 8.679, 2.808], [9.879, 7.599, 11.777], [6.071, 3.293, 2.236], [4.984, 1.737, 12.319], [12.639, 5.689, 0.728], [7.228, 13.499, 13.59], [3.582, 8.187, 2.126], [1.629, 7.156, 11.182], [1.844, 14.219, 10.669], [7.906, 10.173, 13.21], [2.525, 11.559, 13.642], [10.115, 7.654, 2.787], [3.525, 12.957, 6.447], [12.586, 6.107, 10.405], [12.867, 3.875, 11.204], [7.686, 8.17, 6.122], [7.253, 2.731, 9.652], [10.645, 3.013, 0.205], [3.077, 13.695, 14.454], [14.241, 2.716, 9.779], [13.334, 13.214, 8.548], [12.084, 2.515, 4.575], [5.167, 5.474, 7.096], [4.83, 14.489, 3.123], [5.171, 13.97, 9.115], [1.808, 5.979, 0.576], [8.229, 11.744, 7.94], [4.839, 5.548, 11.202], [10.761, 9.944, 6.483], [4.412, 8.231, 13.668], [14.162, 12.439, 1.117], [12.035, 10.397, 12.042], [1.973, 6.601, 8.939], [12.681, 4.776, 4.815], [5.787, 11.376, 1.097], [13.968, 11.65, 11.673], [0.156, 4.84, 3.766], [14.157, 1.628, 1.052], [8.616, 5.716, 8.853], [1.314, 1.068, 2.572], [0.607, 10.533, 10.02], [11.1, 13.886, 13.51], [6.431, 11.163, 4.478], [13.573, 7.504, 7.31], [10.908, 7.228, 0.62], [14.269, 8.965, 13.877], [12.631, 1.398, 6.52], [4.779, 9.854, 7.909], [5.912, 8.541, 9.49], [5.327, 6.74, 1.421], [9.973, 8.622, 9.683], [2.386, 11.321, 2.89], [0.64, 10.583, 6.196], [12.462, 5.597, 8.112], [10.982, 2.202, 8.083], [12.028, 8.17, 5.669], [1.742, 5.11, 5.474], [9.099, 2.527, 6.78], [4.19, 2.726, 0.904], [2.32, 9.39, 11.166], [8.731, 13.37, 6.354], [8.251, 14.263, 11.62], [1.96, 7.438, 5.476], [3.977, 8.05, 4.473], [6.815, 0.11, 6.223], [2.596, 2.955, 2.67], [7.714, 7.894, 12.673], [11.072, 10.649, 1.199], [11.572, 11.836, 5.324], [9.738, 3.512, 12.735], [1.83, 3.026, 10.706], [10.535, 10.901, 10.316], [9.176, 4.141, 3.702], [7.662, 0.691, 0.448], [3.188, 2.886, 8.828], [0.841, 14.339, 8.576], [5.262, 5.185, 3.308], [7.675, 4.593, 13.198], [0.062, 13.925, 4.964], [0.946, 2.341, 13.928], [6.165, 11.158, 11.97], [9.05, 4.774, 6.15], [8.312, 6.149, 2.961]]}}, "structure_relaxed_by_dft": {"cubic_cell_side_angstrom": 14.594, "positions_angstrom": {"Ge": [[1.816, 12.208, 5.056], [5.415, 13.246, 5.144], [6.359, 0.783, 10.663], [6.73, 10.322, 6.74], [13.626, 12.27, 6.499], [4.677, 10.518, 13.801], [6.668, 6.98, 7.948], [6.12, 3.675, 11.622], [4.001, 12.725, 1.929], [14.41, 7.212, 0.645], [3.834, 5.143, 9.077], [13.383, 10.153, 0.901], [9.919, 0.734, 0.565], [11.818, 12.876, 0.893]], "Se": [[0.522, 4.36, 13.629], [10.841, 14.303, 2.532], [3.655, 12.996, 10.785], [14.182, 8.624, 2.553], [9.894, 7.516, 11.815], [6.122, 3.191, 2.231], [4.967, 1.709, 12.348], [12.594, 5.662, 0.371], [7.18, 13.5, 13.534], [3.668, 8.094, 2.057], [1.523, 7.214, 11.076], [1.748, 14.393, 10.799], [7.974, 10.317, 13.08], [2.496, 11.554, 13.768], [10.21, 7.499, 2.694], [3.525, 12.923, 6.537], [12.46, 6.154, 10.155], [12.691, 4.048, 11.215], [7.583, 8.185, 6.113], [7.241, 2.816, 9.726], [10.458, 3.069, 0.42], [3.057, 13.702, 14.578], [14.231, 2.745, 10.097], [13.29, 13.206, 8.668], [12.197, 2.411, 4.517], [5.18, 5.33, 7.125], [4.886, 14.491, 3.215], [5.063, 13.984, 9.196], [1.806, 5.908, 0.378], [8.209, 11.67, 8.113], [4.795, 5.609, 11.22], [10.701, 9.878, 6.411], [4.399, 8.245, 13.68], [14.141, 12.423, 1.051], [11.791, 11.058, 11.549], [2.018, 6.699, 8.85], [12.591, 4.742, 4.561], [5.795, 11.369, 1.149], [14.087, 11.768, 11.828], [0.086, 4.899, 3.535], [14.225, 1.478, 1.278], [8.507, 5.859, 8.951], [1.415, 1.104, 2.825], [0.622, 10.699, 10.1], [11.121, 14.064, 13.54], [6.482, 11.221, 4.567], [13.618, 7.469, 7.077], [10.911, 7.286, 0.476], [14.101, 8.91, 13.589], [12.862, 1.551, 6.55], [4.709, 9.973, 7.952], [5.807, 8.574, 9.495], [5.404, 6.637, 1.385], [9.61, 7.924, 9.522], [2.456, 11.23, 3.008], [0.668, 10.547, 6.357], [12.572, 5.512, 7.869], [11.165, 2.388, 8.066], [12.007, 8.143, 5.516], [1.646, 5.063, 5.292], [9.217, 2.419, 6.819], [4.208, 2.548, 0.923], [2.295, 9.411, 11.204], [8.707, 13.343, 6.567], [8.23, 14.211, 11.549], [1.962, 7.391, 5.377], [4.026, 7.917, 4.439], [6.781, 0.113, 6.464], [2.638, 3.045, 2.633], [7.816, 7.973, 12.786], [11.037, 10.636, 0.933], [11.576, 11.824, 5.399], [9.608, 3.62, 12.906], [1.816, 3.34, 10.916], [11.674, 10.184, 9.509], [9.216, 3.952, 3.524], [7.578, 0.747, 0.374], [3.064, 2.908, 8.958], [0.81, 14.37, 8.678], [5.263, 5.084, 3.282], [7.527, 4.657, 13.307], [0.053, 13.85, 5.054], [0.932, 2.08, 14.034], [6.092, 11.13, 11.928], [9.058, 4.543, 5.853], [8.388, 6.027, 2.838]]}}, "run_times": ["melt and quench on a learned NEP in LAMMPS, and an anneal on PET-MAD-S 1.6, 6 runs (100 atoms): 699 to 1,365 s each on 4 vCPUs (AMD EPYC, Intel Xeon).", "r²SCAN+rVV10 relaxation in VASP, 6 runs (100 atoms): 446 to 1,259 s each on 16 vCPUs (AMD EPYC, Intel Xeon).", "r²SCAN response to a field in VASP, 4 runs (100 atoms): 1,027 to 1,659 s each on 16 vCPUs (AMD EPYC, Intel Xeon).", "r²SCAN+rVV10 force constants in VASP, 4 runs (100 atoms): 539 to 782 s each on 16 vCPUs (AMD EPYC).", "r²SCAN+rVV10 elastic constants in VASP, 6 runs (100 atoms): 654 to 1,096 s each on 16 vCPUs (AMD EPYC, Intel Xeon).", "HSE06 levels in VASP, 4 runs (100 atoms): 223 to 268 s each on 16 vCPUs (AMD EPYC, Intel Xeon).", "r²SCAN optical spectrum in VASP, 4 runs (100 atoms): 418 to 895 s each on 16 vCPUs (AMD EPYC, Intel Xeon)."]}